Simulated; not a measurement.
{"material": "amorphous SiO₂/largely crystalline HfO₂ with an oxide layer of 75% Sn and 25% Ti", "family": "dipole layers between amorphous silica and largely crystalline hafnia", "design": {"dopant": "Ti", "codopant": "Sn", "share": 75}, "added_cations_1e14_per_cm2": {"Sn": 5.44, "Ti": 1.81}, "method": "Learned potentials made this structure. NEP89 quenched the two films, and PET-MAD relaxed them, and then, with every mass set to 25 u, melted the middle of the stack at 5000 K, held it at 3200 K for 4.5 ps, cooled it to 1400 K in 9 ps and then to 100 K, and relaxed it. r²SCAN at 500 eV (PAW, Γ point, dipole correction) then relaxed it for up to 12 steps, towards 0.12 eV/Å. Atoms tagged 0 stayed where the potentials put them, and those tagged 2 moved as one body. The undoped stacks' and crystalline oxides' values were calculated beforehand in the DFT code, with the same PAW files. A threshold shift is the vacuum step of a blank, which is the same stack with a layer of HfO₂, less this stack's.", "check_against_measurements": "This method missed its check: for six elements, differences between mean shifts were 0.32 V off, where 0.25 was allowed and predicting no change gives 0.44. That supports a large change's direction, and not its size. The other quantities are unchecked. No measured shift was compared for Sn. Measured with Ti alone, in other stacks: about +0.25 V for 1 nm of its oxide (Maeng et al., Applied Physics Letters 96, 082905, 2010).", "limits": "There is no silicon channel, gate metal or fixed charge, and the layer was put at the interface by hand. The potentials have no explicit long-range electrostatics. PET-MAD's energies favour large dipoles more than r²SCAN's do, so it probably exaggerates differences between layers. The slab's free faces can set its gap. The melt's height is fixed by an assumed volume for each oxide, which the added thickness mostly repeats.", "note": "This is one small glass. Its step scatters from glass to glass by 0.6 to 1.2 V, depending on the layer, so only the mean of many is a prediction. A state's shares are as the DFT code divides it among the atoms, and another division would give other shares.", "zero_of_the_shifts": "The blank only adds HfO₂ to HfO₂, which should shift nothing, yet its vacuum step lies 0.26 ± 0.05 V from that of the stack with no layer, for an unknown cause. So the zero of these shifts is unsure by about that much, and those from the blank were mostly more negative than the measured ones. This layer's mean shift is negative from the blank and positive from the stack with no layer, so the calculation doesn't show which way it moves a threshold.", "threshold_shift_of_all_cells_V": {"mean": -0.177, "standard_error": 0.064, "cells": 120, "mean_from_the_stack_with_no_layer": 0.059}, "r2SCAN": {"vacuum_step_hafnia_less_silica_eV": -1.685, "slab_gap_eV": 2.756, "highest_filled_state_shares": {"O": 0.96, "Si": 0.04, "Hf": 0.0, "Ti": 0.0, "Sn": 0.01}, "lowest_empty_state_shares": {"O": 0.43, "Si": 0.01, "Hf": 0.05, "Ti": 0.29, "Sn": 0.22}, "threshold_shift_V": 0.296, "largest_force_left_eV_per_angstrom": 2.417, "dopants": {"Sn": {"effective_coordination_number": 4.82, "oxygen_bond_angstrom": 2.012, "share_of_its_oxygens_on_Si": 0.58, "share_of_its_oxygens_on_Hf": 0.46}, "Ti": {"effective_coordination_number": 5.01, "oxygen_bond_angstrom": 1.903, "share_of_its_oxygens_on_Si": 0.36, "share_of_its_oxygens_on_Hf": 0.82}}, "Si_O_Si_bridges": 38, "oxygens_on_one_Si": 20, "O_O_bonds": 0}, "structure_from_the_learned_potentials": {"cell_angstrom": [10.5, 10.5, 29.0], "elements": "O O O Si O O Si Si O O O O O O Si O O Si Si O O O Si O O Si Si Si Si O O O Si Si O O O O O O O O O Si O Si O O O O O O Si Si Si O Si O Si O Si O O Si O Si Si O O O O O O O Hf O O O Hf O O O Hf O O O O Hf Hf Hf O Hf Hf Hf O Hf Hf O Hf O Hf Hf O O O Hf Hf O O O O O Hf O O O Hf O O O Hf Hf O Hf O Hf Hf O O O O O O O O O Hf O O O O O O O O Ti O O O O O Sn O Sn Sn O Sn O Sn Sn O O O O O O Ti O", "tags": "001010111011001110000110000011110101011110001100110011000111111100001100212122211211121222112121112111212212211112122212222121111112221122221212111111111111111111111111", "positions_angstrom": [[1.993, 1.491, 8.784], [4.124, 2.274, 7.387], [1.94, 9.364, 12.176], [9.264, 4.665, 5.862], [8.605, 8.892, 9.944], [5.684, 2.677, 5.355], [4.758, 10.186, 9.424], [6.911, 4.367, 15.573], [8.059, 0.762, 10.256], [8.797, 4.752, 7.417], [7.41, 9.144, 12.303], [0.906, 5.947, 9.916], [2.145, 7.383, 7.847], [10.11, 0.345, 8.539], [6.809, 5.46, 10.681], [2.476, 0.347, 14.821], [3.4, 3.433, 9.769], [0.971, 0.713, 7.776], [4.201, 2.12, 5.781], [4.209, 0.537, 5.419], [8.827, 8.846, 5.872], [6.894, 2.993, 14.747], [8.697, 10.299, 9.129], [0.707, 1.694, 6.493], [6.186, 9.282, 5.851], [2.077, 8.446, 6.614], [9.853, 7.606, 6.182], [4.667, 9.713, 6.24], [7.527, 1.593, 15.35], [3.393, 2.843, 15.08], [10.36, 4.458, 11.72], [6.936, 4.935, 9.144], [0.854, 7.152, 8.811], [9.007, 4.066, 12.532], [7.365, 2.613, 7.486], [5.27, 5.073, 10.999], [4.688, 10.034, 7.828], [3.284, 9.69, 9.874], [3.361, 7.58, 11.259], [0.998, 8.423, 9.86], [4.064, 1.368, 12.917], [10.065, 7.369, 7.808], [2.804, 2.816, 5.208], [7.881, 3.848, 8.404], [4.851, 1.172, 9.92], [7.909, 2.243, 10.849], [1.689, 9.894, 7.219], [1.978, 3.761, 7.485], [10.271, 7.167, 12.091], [6.959, 7.046, 10.741], [3.549, 8.567, 5.939], [7.71, 10.076, 7.875], [3.781, 1.382, 14.507], [0.571, 5.869, 11.54], [2.926, 2.761, 8.354], [8.186, 3.61, 5.189], [1.425, 3.113, 6.099], [5.906, 9.26, 10.09], [6.785, 9.452, 13.768], [5.167, 9.562, 13.57], [7.226, 8.62, 10.781], [8.8, 2.486, 12.198], [9.24, 4.397, 14.077], [2.316, 8.774, 10.688], [9.304, 6.249, 5.446], [7.235, 2.443, 5.864], [7.643, 9.903, 6.265], [7.726, 0.898, 5.573], [8.611, 3.143, 9.662], [3.54, 3.901, 12.649], [0.268, 4.088, 5.529], [0.856, 7.983, 5.63], [8.241, 4.833, 23.758], [1.476, 1.822, 19.619], [1.697, 3.08, 23.382], [6.883, 8.053, 19.594], [8.239, 1.334, 23.754], [0.225, 10.081, 21.997], [9.612, 8.33, 22.284], [6.827, 5.232, 19.164], [1.814, 4.398, 18.721], [0.223, 3.082, 21.995], [8.178, 6.934, 15.917], [4.283, 8.286, 16.275], [6.448, 7.172, 17.059], [2.948, 10.088, 21.799], [6.105, 10.243, 18.631], [1.698, 10.081, 23.385], [1.698, 6.58, 23.378], [6.948, 6.58, 23.386], [1.128, 9.441, 19.259], [8.332, 6.456, 19.638], [4.364, 8.333, 22.281], [5.302, 8.34, 18.409], [2.992, 8.333, 23.751], [5.19, 1.207, 17.541], [3.069, 3.075, 19.709], [8.304, 4.746, 16.368], [6.944, 3.08, 23.383], [4.459, 6.857, 13.593], [7.953, 9.973, 19.652], [2.525, 9.267, 16.348], [0.549, 1.332, 23.811], [1.596, 7.661, 17.308], [2.992, 4.83, 23.749], [9.611, 1.331, 22.283], [10.252, 2.9, 19.414], [5.8, 8.335, 23.811], [5.474, 3.08, 21.993], [7.229, 8.339, 14.824], [5.648, 4.579, 16.567], [0.621, 10.044, 16.486], [2.23, 4.186, 14.351], [2.95, 6.582, 21.795], [10.076, 3.049, 17.49], [5.476, 6.583, 21.996], [4.359, 1.33, 22.283], [0.551, 4.834, 23.808], [4.502, 3.001, 18.192], [8.199, 10.081, 21.8], [6.947, 10.081, 23.383], [9.61, 4.831, 22.283], [8.242, 8.331, 23.756], [2.187, 5.763, 17.336], [0.551, 8.328, 23.809], [10.317, 8.712, 18.04], [2.787, 10.227, 19.768], [4.099, 1.312, 20.128], [4.134, 6.267, 18.009], [9.187, 1.305, 20.054], [4.311, 4.661, 20.142], [8.198, 6.581, 21.8], [0.226, 6.58, 21.989], [5.799, 4.831, 23.808], [9.165, 6.977, 17.809], [9.562, 4.798, 20.075], [4.363, 4.831, 22.279], [5.798, 1.33, 23.809], [2.945, 3.077, 21.796], [2.99, 1.333, 23.759], [8.79, 9.903, 17.923], [8.196, 3.085, 21.799], [10.13, 10.153, 13.574], [5.478, 10.082, 21.99], [0.894, 4.902, 15.914], [5.24, 4.82, 18.539], [4.822, 0.852, 15.629], [4.046, 8.609, 19.965], [0.806, 2.745, 14.6], [1.846, 5.756, 12.614], [7.014, 1.58, 16.881], [4.474, 2.551, 11.278], [3.248, 5.52, 15.578], [3.545, 8.637, 13.215], [5.034, 6.52, 15.648], [9.881, 7.538, 15.168], [3.811, 5.759, 12.015], [6.738, 5.752, 14.695], [0.353, 0.823, 14.94], [0.252, 8.317, 13.603], [9.352, 8.365, 20.052], [9.146, 1.84, 15.398], [7.259, 0.397, 14.328], [3.538, 10.308, 17.812], [6.437, 2.702, 11.27], [2.088, 8.218, 14.534], [9.926, 3.745, 15.796], [7.826, 4.935, 11.824]]}, "structure_after_r2SCAN": {"cell_angstrom": [10.5, 10.5, 29.0], "elements": "O O O Si O O Si Si O O O O O O Si O O Si Si O O O Si O O Si Si Si Si O O O Si Si O O O O O O O O O Si O Si O O O O O O Si Si Si O Si O Si O Si O O Si O Si Si O O O O O O O Hf O O O Hf O O O Hf O O O O Hf Hf Hf O Hf Hf Hf O Hf Hf O Hf O Hf Hf O O O Hf Hf O O O O O Hf O O O Hf O O O Hf Hf O Hf O Hf Hf O O O O O O O O O Hf O O O O O O O O Ti O O O O O Sn O Sn Sn O Sn O Sn Sn O O O O O O Ti O", "tags": "001010111011001110000110000011110101011110001100110011000111111100001100212122211211121222112121112111212212211112122212222121111112221122221212111111111111111111111111", "positions_angstrom": [[1.993, 1.491, 8.784], [4.124, 2.274, 7.387], [1.987, 9.001, 12.116], [9.264, 4.665, 5.862], [8.587, 8.854, 9.891], [5.684, 2.677, 5.355], [4.74, 10.25, 9.414], [6.469, 3.859, 15.229], [8.124, 0.756, 10.27], [8.797, 4.752, 7.417], [7.43, 8.971, 12.217], [0.758, 5.876, 9.828], [2.145, 7.383, 7.847], [10.11, 0.345, 8.539], [6.752, 5.455, 10.59], [2.423, 0.009, 14.446], [3.392, 3.493, 9.735], [0.971, 0.713, 7.776], [4.201, 2.12, 5.781], [4.209, 0.537, 5.419], [8.827, 8.846, 5.872], [6.605, 2.487, 14.408], [8.707, 10.282, 9.123], [0.707, 1.694, 6.493], [6.186, 9.282, 5.851], [2.077, 8.446, 6.614], [9.853, 7.606, 6.182], [4.667, 9.713, 6.24], [7.319, 1.223, 15.217], [2.93, 2.609, 14.795], [10.468, 4.381, 11.857], [6.837, 4.859, 9.088], [0.854, 7.152, 8.811], [8.967, 4.151, 12.454], [7.365, 2.613, 7.486], [5.33, 4.923, 11.144], [4.688, 10.034, 7.828], [3.276, 9.828, 9.965], [3.454, 7.345, 10.679], [1.021, 8.396, 9.849], [3.966, 1.363, 12.695], [10.065, 7.369, 7.808], [2.804, 2.816, 5.208], [7.881, 3.848, 8.404], [4.89, 1.276, 9.781], [7.936, 2.237, 10.831], [1.689, 9.894, 7.219], [1.978, 3.761, 7.485], [10.008, 7.001, 11.994], [6.777, 7.035, 10.545], [3.549, 8.567, 5.939], [7.71, 10.076, 7.875], [3.597, 1.237, 14.256], [0.484, 5.846, 11.438], [2.926, 2.761, 8.354], [8.186, 3.61, 5.189], [1.425, 3.113, 6.099], [5.919, 9.365, 10.068], [6.591, 9.088, 13.588], [5.051, 9.457, 13.223], [7.18, 8.576, 10.671], [8.775, 2.559, 12.205], [8.992, 4.688, 13.98], [2.447, 8.624, 10.588], [9.304, 6.249, 5.446], [7.235, 2.443, 5.864], [7.643, 9.903, 6.265], [7.726, 0.898, 5.573], [8.636, 3.156, 9.656], [3.355, 3.912, 12.445], [0.268, 4.088, 5.529], [0.856, 7.983, 5.63], [7.949, 4.479, 23.269], [1.234, 1.348, 19.258], [1.405, 2.726, 22.893], [6.66, 7.68, 19.174], [7.947, 0.98, 23.265], [-0.067, 9.728, 21.508], [9.32, 7.977, 21.794], [6.551, 4.842, 18.805], [1.403, 3.924, 18.409], [-0.069, 2.729, 21.506], [7.882, 6.33, 15.353], [3.963, 8.099, 15.901], [6.18, 6.687, 16.635], [2.656, 9.734, 21.31], [5.884, 9.85, 18.225], [1.405, 9.728, 22.895], [1.406, 6.226, 22.889], [6.656, 6.227, 22.897], [1.101, 9.134, 18.05], [8.052, 6.085, 19.161], [4.072, 7.979, 21.792], [5.081, 7.977, 18.023], [2.7, 7.979, 23.261], [4.968, 0.932, 17.303], [2.79, 2.722, 19.268], [7.863, 4.188, 16.05], [6.652, 2.727, 22.894], [4.2, 6.828, 13.369], [7.765, 9.636, 19.145], [2.063, 8.961, 16.349], [0.257, 0.978, 23.321], [1.187, 7.083, 16.889], [2.7, 4.477, 23.26], [9.319, 0.978, 21.794], [10.04, 2.576, 19.051], [5.508, 7.981, 23.322], [5.181, 2.726, 21.504], [6.786, 7.717, 14.4], [5.23, 4.154, 16.202], [0.262, 9.769, 15.805], [1.924, 4.028, 13.947], [2.658, 6.229, 21.306], [9.818, 2.714, 17.147], [5.184, 6.229, 21.507], [4.067, 0.977, 21.794], [0.258, 4.48, 23.319], [4.18, 2.712, 17.806], [7.907, 9.728, 21.31], [6.655, 9.728, 22.894], [9.317, 4.478, 21.794], [7.95, 7.978, 23.267], [1.906, 5.331, 17.005], [0.259, 7.975, 23.32], [9.854, 8.251, 17.237], [2.425, 9.977, 19.287], [3.862, 0.931, 19.637], [3.849, 5.961, 17.632], [8.97, 0.931, 19.584], [3.974, 4.331, 19.694], [7.906, 6.228, 21.311], [-0.066, 6.227, 21.5], [5.507, 4.477, 23.318], [8.766, 6.498, 17.278], [9.283, 4.45, 19.622], [4.07, 4.477, 21.79], [5.506, 0.977, 23.32], [2.653, 2.723, 21.307], [2.698, 0.979, 23.27], [8.454, 9.56, 17.352], [7.903, 2.731, 21.31], [10.016, 9.99, 12.993], [5.186, 9.729, 21.501], [0.603, 4.547, 15.62], [4.97, 4.513, 18.116], [4.666, 0.783, 15.375], [3.731, 8.311, 19.461], [0.435, 2.576, 14.151], [1.777, 5.897, 12.434], [6.835, 1.423, 16.752], [4.505, 2.603, 11.174], [2.948, 5.266, 15.227], [3.33, 8.651, 13.516], [4.73, 6.241, 15.268], [9.458, 7.54, 15.062], [3.692, 5.763, 11.737], [6.282, 5.192, 14.288], [0.155, 0.648, 14.392], [0.009, 8.174, 13.462], [9.177, 8.039, 19.445], [8.92, 1.566, 15.065], [7.165, -0.196, 14.502], [3.287, 10.184, 17.426], [6.468, 2.646, 11.28], [1.709, 7.941, 14.487], [9.61, 3.413, 15.517], [7.94, 5.036, 11.596]]}, "run_times": ["melt and quench of 2 cells with the learned potential PET-MAD, 64 runs (168 atoms): 2,033 to 5,583 s each on 4 vCPUs (AMD EPYC, Intel Xeon).", "r²SCAN relaxation, 127 runs (168 atoms): 109 to 1,089 s each on 16 vCPUs (AMD EPYC, Intel Xeon).", "HSE06 single point, 3 runs (168 atoms): 490 to 1,494 s each on 16 vCPUs (AMD EPYC, Intel Xeon)."]}